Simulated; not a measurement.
{"formula": "Mg4Ta2O9", "space_group": "P-3c1", "property": "the optical frequencies, with the atoms that move in each", "method": {"name": "lattice dynamics at Γ, starting from the crystal as relaxed in r²SCAN+D3", "program": "our DFT code", "run_in": "r²SCAN+D3", "as_run": ["Our DFT code calculated the vibrations at Γ by perturbation theory in r²SCAN+D3, for the relaxed crystal."], "in_general": "The harmonic frequencies at the zone centre of the primitive cell are calculated in the ground state's own method and magnetic order, for a metal or an insulator. They leave out the longitudinal shift, anharmonicity and the rest of the zone, so they can't show that a crystal is stable. Against 15 or more crystals' measurements, r²SCAN's and HSE06's highest frequency was typically 2 or 3% off, more if soft. Our DFT code gives the force constants, or VASP the forces on displaced atoms, from which our own scripts take them. The scripts impose the crystal's symmetry and the acoustic sum rule, and find the modes."}, "notes": ["Our DFT code calculated the vibrations at Γ by perturbation theory in r²SCAN+D3, for the relaxed crystal."], "values": {"lowest_optical_vibration_at_Γ_in_cm⁻¹": 78, "highest_vibration_at_Γ_without_the_longitudinal_shift_in_cm⁻¹": 825}, "structure": {"cell": {"a": 5.138, "c": 13.975}, "sites": [["Mg", "4d", "1/3", "2/3", 0.0162], ["Mg", "4d", "1/3", "2/3", 0.3095], ["Ta", "4c", 0, 0, 0.1425], ["O", "6f", 0.2891, 0, 0.25], ["O", "12g", 0.0285, 0.3475, 0.9154]], "relaxed_in": "r²SCAN+D3", "starting_structure": "a measured one from the Crystallography Open Database"}, "notes_on_the_results": {"notes": ["Optical vibrations at Γ in cm⁻¹, each with the element that has the largest share of its kinetic energy: 78 (×2, 71% Ta), 84 (×2, 67% Ta), 119 (×2, 89% Ta), 121 (85% Ta), 193 (68% Ta), 197 (57% Mg), 203 (62% Ta), 217 (61% Mg), 223 (×2, 54% O), 225 (88% Mg), 242 (×2, 48% Mg), 255 (61% Mg), 260 (×2, 90% O), 270 (×2, 86% O), 282 (84% Mg), 296 (75% O), 306 (×2, 61% O), 310 (×2, 55% Mg), 314 (×2, 50% O), 324 (×2, 51% Mg), 330 (85% Mg), 333 (×2, 58% O), 338 (68% Mg), 343 (×2, 57% O), 359 (70% Mg), 368 (×2, 83% Mg), 369 (×2, 79% Mg), 371 (86% O), 383 (85% O), 389 (×2, 69% Mg), 391 (×2, 80% O), 398 (97% O), 403 (79% O), 409 (×2, 57% O), 420 (83% O), 424 (×2, 77% O), 427 (×2, 68% O), 440 (×2, 80% O), 446 (97% O), 465 (94% O), 479 (96% O), 489 (×2, 95% O), 491 (×2, 95% O), 520 (67% O), 589 (×2, 95% O), 590 (×2, 96% O), 623 (80% O), 631 (×2, 94% O), 634 (×2, 93% O), 643 (97% O), 648 (94% O), 682 (×2, 95% O), 683 (×2, 95% O), 706 (86% O), 772 (99% O), 819 (93% O), 821 (96% O), 825 (97% O). In a polar crystal these are the transverse frequencies.", "Each element's frequency in cm⁻¹, if one of its atoms moved in every primitive cell, all in step, with the other atoms held, as a root mean square over sites and directions: Mg 342, Ta 233 and O 502. The root mean square of all the frequencies at Γ, with the three acoustic ones as zero, is 435 cm⁻¹."]}, "run_times": {"this_calculation": ["Our DFT code, r²SCAN+D3 DFPT Γ-point phonons with their ground state (30 atoms, 36 k-points): 3.7 min on 16 vCPUs (AMD EPYC)."]}}